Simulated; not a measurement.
{"formula": "ScPtAl5", "space_group": "P4/mmm", "property": "orbital make-up of the electronic states", "method": {"name": "r²SCAN, with Löwdin's projections of the states", "program": "our DFT code", "known_error": "In our tests on 61 crystals, our DFT code and VASP agreed within 0.05 eV on a centre and 1 point on a share nine times in ten, but another choice of orbitals often changes a share by 10 to 60% of itself, and typically moves a centre by 0.1 eV, or by 0.3 for an early metal's d and 0.7 for a metal's p."}, "notes": ["Our DFT code projects the states on free atoms' orbitals, made orthogonal by Löwdin's method, and our own script averages over energy, so counts and shares are approximate.", "A shell's centre is the mean energy of the middle 80% of its filled states, over all its element's atoms, and its marks are the means around their 10% and 90% points. Its count includes its share of the bonds, so a formally empty shell has one too.", "Energies are from the Fermi level, and states are counted down to −12 eV, or −17 for Sc 3d and Al 3p. A shell may have gaps between its marks, so its centre is a mean and needn't be a level. Weight in a distant band can pull a mark far out, and the centre too.", "Densities of states are of both spins, and are converged to about 5%, except beside narrow peaks and in dips. Those at the Fermi level are averaged over about 0.1 eV, so beside a steep edge they take in its tail.", "The rest of the states lies in shells that aren't named, such as most elements' outer s, or in no orbital, as between the atoms. Most metals' empty p shells aren't projected on, so their neighbours' counts and shares take in part of that weight.", "The d shell of Sc is wide enough to take in part of the neighbours' states, so its weight in the filled states and at the Fermi level can be too high.", "These states are calculated without spin–orbit coupling, which would split Pt 5d."], "structure": {"cell": {"a": 4.228, "c": 6.721}, "sites": [["Sc", "1a", 0, 0, 0], ["Pt", "1b", 0, 0, 0.5], ["Al", "1c", 0.5, 0.5, 0], ["Al", "4i", 0, 0.5, 0.2912]], "relaxed_in": "r²SCAN", "starting_structure": "a calculated one from the Alexandria database"}, "values": {"filled_shells": {"Sc 3d": {"electrons_per_atom": 2.2, "centre_eV": -2.36, "lower_mark_eV": -5.8, "upper_mark_eV": -0.5}, "Pt 5d": {"electrons_per_atom": 9.0, "centre_eV": -5.28, "lower_mark_eV": -6.7, "upper_mark_eV": -3.2}, "Al 3p": {"electrons_per_atom": 2.2, "centre_eV": -4.06, "lower_mark_eV": -8.1, "upper_mark_eV": -1.1}}, "states_at_the_fermi_level_per_eV_per_atom": 0.29, "mean_states_per_eV_per_atom_in_ranges_from_the_fermi_level": {"−1.5 to 0 eV": 0.28, "−0.3 to 0 eV": 0.25, "0 to 0.3 eV": 0.35, "0 to 1.5 eV": 0.42}, "shares_at_the_fermi_level_percent": {"Al 3p": 48, "Sc 3d": 26, "Pt 5d": 7, "the rest": 19}, "states_at_the_fermi_level_per_eV_per_atom_of_its_element": {"Sc 3d": 0.53, "Pt 5d": 0.14, "Al 3p": 0.2}}, "ground_state": {"method": "r²SCAN", "program": "our DFT code", "energy_above_hull_meV_per_atom": 37, "magnetic_order": "none"}, "notes_on_the_results": {"notes": ["Within 1.5 eV of the Fermi level the density of states, per eV and atom and averaged over about 0.1 eV, is highest (0.63) at +1.15 eV. Within 1.5 eV of the Fermi level it is lowest (0.23) at −0.30 eV."]}, "run_times": {"this_property": ["Our DFT code, r²SCAN single point with density of states (7 atoms, 486 k-points, 2,560-point k-mesh for the density of states): 22 s on 4 vCPUs (AMD EPYC)."]}}